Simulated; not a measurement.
{"formula": "AgBr", "space_group": "Fm-3m", "property": "the optical frequencies, with the atoms that move in each", "method": {"name": "lattice dynamics at Γ, starting from the crystal as relaxed in PBE0", "program": "our DFT code", "run_in": "PBE0", "as_run": ["Our DFT code calculated the vibrations at Γ by perturbation theory in PBE0, for the relaxed crystal."], "in_general": "The harmonic frequencies at the zone centre of the primitive cell are calculated in the ground state's own method and magnetic order, for a metal or an insulator. They leave out the longitudinal shift, anharmonicity and the rest of the zone, so they can't show that a crystal is stable. Against 15 or more crystals' measurements, r²SCAN's and HSE06's highest frequency was typically 2 or 3% off, more if soft. Our DFT code gives the force constants, or VASP the forces on displaced atoms, from which our own scripts take them. The scripts impose the crystal's symmetry and the acoustic sum rule, and find the modes."}, "notes": ["Our DFT code calculated the vibrations at Γ by perturbation theory in PBE0, for the relaxed crystal."], "structure": {"cell": {"a": 5.827}, "sites": [["Ag", "4a", 0, 0, 0], ["Br", "4b", 0.5, 0.5, 0.5]], "relaxed_in": "PBE0", "starting_structure": "a measured one from the Crystallography Open Database"}, "values": {"lowest_optical_vibration_at_Γ_in_cm⁻¹": 69, "highest_vibration_at_Γ_without_the_longitudinal_shift_in_cm⁻¹": 69}, "notes_on_the_results": {"notes": ["Optical vibrations at Γ in cm⁻¹: 69 (×3). Its kinetic energy is 57% Br and 43% Ag. In a polar crystal these are the transverse frequencies.", "Each element's frequency in cm⁻¹, if one of its atoms moved in every primitive cell, all in step, with the other atoms held, as a root mean square over sites and directions: Ag 45 and Br 52. The root mean square of all the frequencies at Γ, with the three acoustic ones as zero, is 49 cm⁻¹."]}, "run_times": {"this_calculation": ["Our DFT code, PBE0 DFPT Γ-point phonons with their ground state (2 atoms, 6×6×6 k-mesh): 15 s on 16 vCPUs (Intel Xeon)."]}}